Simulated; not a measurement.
{"material": "Bi(0001) on BaF₂(111) (fluorite structure)", "family": "metal films on oxides and halides", "design": {"metal": "Bi(0001)", "substrate": "BaF2(111)"}, "interface": "Bi(0001) on BaF₂(111) (fluorite structure)", "metal_structure": "α-arsenic", "model": "A clean film on a clean face, at 0 K. It is strained to a common cell with at least six of its atoms to a layer, and never to a smaller one or a multiple of that, even where the two lattices match, so it usually meets the face at many different sites. The work of adhesion is the work to part them, or twice the metal's surface energy if that is less. The contact angle follows from it by the Young–Dupré equation.", "method": "r²SCAN+rVV10 with PAW, in the DFT code. The learned potential PET-MAD searched for the face's reconstruction and the film's placing, and DFT relaxed the lowest that it found, with the ceramic's lower half held and the film's outer layers rigid. There is no dipole correction. Each material's crystal, the ceramic's surface energy and the metal's were calculated once beforehand, and aren't among this design's timed runs. The crystals are from the DFT code, and a surface energy whose method isn't given above is from the DFT code.", "check_against_measurements": {"summary": "The work of adhesion was compared with published wetting, mostly read at second hand (Harding 1970, Ogino 1973, Li 1992, Gladkikh 2015, and others). Nearly all is of liquid drops, whose works were divided by 0.78, the median ratio of the liquids' measured tensions to the calculated surface energies. On 46 pairs, changes were 0.73 J/m² off, against 0.84 for predicting none, but changes of substrate alone were no better than predicting none, and Fe, Co and Ni on silica came out about 1 J/m² too low. So the least change is supported only for a change of metal. A single contact angle, fitted to all pairs, does better, at 0.60. Pairs that reacted in the laboratory were left out, though some are allowed here, such as Ti on MgO. The angle was not scored, and the height and the barrier are unchecked. Three pairs that were found later, on Y₂O₃ and BaTiO₃, were missed by 0.4 to 0.6 J/m², and leave those figures nearly as they are. Only 16 of the listed crystals were compared, so the rest are unchecked, as are films of Sb, Bi and compounds.", "properties": {"work of adhesion": {"bar": "missed, with an error in a change of 0.73 J/m² where at most 0.45 was allowed, and 73% of signs right where 80% were needed", "least_change_taken_as_resolved": "0.8 J/m²"}}, "failed": {"a work of adhesion's change between two substrates": "an error in a change of 0.68 J/m², against a bar of 0.45 and 0.60 for predicting no change"}}, "known_limit": "The work to part is the strained film's, while the metal's surface energy is the unstrained one. The contact angle, the cap on the work of adhesion and any interface energy therefore mix the two, and may be biased where the strain changes the film's area by over 5%, as it does in this cell. The size of that bias wasn't calculated.", "warnings": ["There is no spin–orbit coupling, which weakens the bonds of metallic bismuth, and lowers the conduction edge of a compound of lead or bismuth."], "work_of_adhesion_J_per_m2": 0.23, "work_to_part_J_per_m2": 0.23, "work_to_part_before_sides_relax_J_per_m2": 0.23, "work_to_part_by_PET_MAD_J_per_m2": 0.09, "given_back_as_sides_relax_J_per_m2": {"film": 0.0, "ceramic": 0.0}, "contact_angle_degrees": null, "metal_surface_energy_J_per_m2": 0.31, "ceramic_surface_energy_mean_of_both_faces_J_per_m2": 0.43, "first_layer_above_highest_ceramic_atom_angstrom": 2.95, "first_layer_to_nearest_ceramic_atom": {"Bi–F": {"least_angstrom": 3.06, "mean_angstrom": 3.34, "film_atoms": 7, "film_atoms_near_the_least": 6, "near_means_within_angstrom": 0.35}, "Bi–Ba": {"least_angstrom": 3.9, "mean_angstrom": 4.13, "film_atoms": 7, "film_atoms_near_the_least": 6, "near_means_within_angstrom": 0.35}}, "in_the_top_angstrom_of_a_cell_of_the_bare_face": "1 F and 1 Ba", "area_angstrom2": 115.1, "film_principal_strains": [-0.0362, -0.0362], "angle_as_laid_between_film_shortest_in_plane_bond_and_face_shortest_repeat_degrees": 21.8, "k_mesh": [3, 3, 1], "electron_barrier_with_HSE06_edges_eV": 3.61, "ceramic_HSE06_gap_on_its_mesh_eV": 8.86, "barrier_range_over_the_middle_atoms_eV": 0.07, "barrier_definition": "The bulk's HSE06 conduction edge, lined up on the electrostatic potential at the slab's middle atoms, less the slab's r²SCAN+rVV10 Fermi level. The range is the span of those atoms' line-ups. That span is between single sites of a thin, relaxed slab, and isn't the mean's error. In 173 test designs the innermost atoms alone moved the mean by at most about 0.25 eV.", "crystals": ["Bi is indexed in R-3m, with a = 4.521 Å, c = 12.034 Å, as DFT relaxed it. It started from the Crystallography Open Database's entry 9009658, which PET-MAD relaxed first."], "structure_relaxed_by_PET_MAD": {"cell_angstrom": [[-2.178, 11.319, 0.0], [-8.714, -7.546, 0.0], [0.0, 0.0, 33.144]], "elements": ["F", "F", "F", "F", "F", "F", "F", "Ba", "Ba", "Ba", "Ba", "Ba", "Ba", "Ba", "F", "F", "F", "F", "F", "F", "F", "F", "F", "F", "F", "F", "F", "F", "Ba", "Ba", "Ba", "Ba", "Ba", "Ba", "Ba", "F", "F", "F", "F", "F", "F", "F", "F", "F", "F", "F", "F", "F", "F", "Ba", "Ba", "Ba", "Ba", "Ba", "Ba", "Ba", "F", "F", "F", "F", "F", "F", "F", "Bi", "Bi", "Bi", "Bi", "Bi", "Bi", "Bi", "Bi", "Bi", "Bi", "Bi", "Bi", "Bi", "Bi", "Bi", "Bi", "Bi", "Bi", "Bi", "Bi", "Bi", "Bi", "Bi", "Bi", "Bi", "Bi", "Bi", "Bi", "Bi", "Bi", "Bi", "Bi", "Bi", "Bi", "Bi", "Bi", "Bi", "Bi", "Bi", "Bi", "Bi", "Bi"], "positions_angstrom": [[-4.351, 2.515, 5.5], [-2.173, 6.288, 5.5], [-8.708, 2.515, 5.5], [-2.173, -1.258, 5.5], [-8.708, -5.031, 5.5], [-6.53, -1.258, 5.5], [-6.53, 6.288, 5.5], [-6.533, 1.257, 6.322], [-4.355, 5.03, 6.322], [-2.176, 8.804, 6.322], [-4.355, -2.516, 6.322], [-2.176, 1.257, 6.322], [-8.712, -2.516, 6.322], [-8.712, 5.03, 6.322], [-8.708, 0.0, 7.232], [-6.529, 3.774, 7.232], [-4.351, 7.547, 7.232], [-6.529, -3.773, 7.232], [-4.351, 0.0, 7.232], [-2.172, 3.774, 7.232], [-10.886, 3.774, 7.232], [-6.534, 1.259, 8.972], [-4.355, 5.032, 8.972], [-2.177, 8.805, 8.972], [-4.355, -2.514, 8.972], [-2.177, 1.259, 8.972], [-8.712, -2.514, 8.972], [-8.712, 5.032, 8.972], [-8.714, 0.0, 9.886], [-6.535, 3.773, 9.886], [-4.357, 7.546, 9.886], [-6.535, -3.773, 9.886], [-4.357, 0.0, 9.886], [-2.178, 3.773, 9.886], [0.0, 0.0, 9.886], [-4.354, 2.516, 10.82], [-2.176, 6.29, 10.819], [-8.711, 2.516, 10.828], [-2.173, -1.256, 10.822], [-8.711, -5.03, 10.819], [-6.535, -1.255, 10.822], [-6.532, 6.287, 10.822], [-8.714, 0.004, 12.565], [-6.536, 3.77, 12.565], [-4.357, 7.546, 12.565], [-6.531, -3.773, 12.565], [-4.354, -0.003, 12.565], [-2.177, 3.773, 12.563], [-10.885, 3.77, 12.565], [-4.353, 2.509, 13.454], [-2.185, 6.287, 13.454], [-8.713, 2.514, 13.467], [-2.169, -1.255, 13.451], [-8.711, -5.025, 13.453], [-6.544, -1.252, 13.453], [-6.537, 6.278, 13.452], [-6.533, 1.261, 14.339], [-4.36, 5.024, 14.332], [-2.173, 8.8, 14.343], [-4.356, -2.517, 14.315], [-2.167, 1.254, 14.325], [-8.714, -2.508, 14.326], [-8.715, 5.026, 14.34], [-6.549, 8.747, 17.352], [-10.607, 7.13, 17.426], [-7.198, 4.423, 17.374], [-14.64, 5.517, 17.432], [-11.198, 2.8, 17.38], [-9.973, 11.464, 17.378], [-11.839, -1.508, 17.425], [-9.033, 9.124, 19.062], [-13.087, 7.485, 19.121], [-9.665, 4.782, 19.085], [-8.432, 13.423, 19.085], [-13.694, 3.157, 19.066], [-10.277, 0.482, 19.084], [-5.64, 6.403, 19.065], [-7.478, 11.08, 22.02], [-11.524, 9.463, 22.02], [-8.101, 6.768, 22.02], [-4.678, 4.072, 22.02], [-12.146, 5.15, 22.02], [-8.723, 2.455, 22.02], [-12.769, 0.838, 22.02], [-6.545, 8.744, 23.633], [-10.59, 7.127, 23.633], [-7.167, 4.432, 23.633], [-14.636, 5.51, 23.633], [-11.213, 2.815, 23.633], [-9.968, 11.439, 23.633], [-11.835, -1.497, 23.633], [-9.034, 9.103, 26.031], [-13.08, 7.486, 26.031], [-9.657, 4.791, 26.031], [-8.412, 13.415, 26.031], [-13.702, 3.174, 26.031], [-10.279, 0.479, 26.031], [-5.611, 6.408, 26.031], [-7.478, 11.08, 27.644], [-11.524, 9.463, 27.644], [-8.101, 6.768, 27.644], [-4.678, 4.072, 27.644], [-12.146, 5.15, 27.644], [-8.723, 2.455, 27.644], [-12.769, 0.838, 27.644]]}, "structure_relaxed_by_DFT": {"cell_angstrom": [[-2.178, 11.319, 0.0], [-8.714, -7.546, 0.0], [0.0, 0.0, 33.144]], "elements": ["F", "F", "F", "F", "F", "F", "F", "Ba", "Ba", "Ba", "Ba", "Ba", "Ba", "Ba", "F", "F", "F", "F", "F", "F", "F", "F", "F", "F", "F", "F", "F", "F", "Ba", "Ba", "Ba", "Ba", "Ba", "Ba", "Ba", "F", "F", "F", "F", "F", "F", "F", "F", "F", "F", "F", "F", "F", "F", "Ba", "Ba", "Ba", "Ba", "Ba", "Ba", "Ba", "F", "F", "F", "F", "F", "F", "F", "Bi", "Bi", "Bi", "Bi", "Bi", "Bi", "Bi", "Bi", "Bi", "Bi", "Bi", "Bi", "Bi", "Bi", "Bi", "Bi", "Bi", "Bi", "Bi", "Bi", "Bi", "Bi", "Bi", "Bi", "Bi", "Bi", "Bi", "Bi", "Bi", "Bi", "Bi", "Bi", "Bi", "Bi", "Bi", "Bi", "Bi", "Bi", "Bi", "Bi", "Bi", "Bi"], "positions_angstrom": [[-4.351, 2.515, 5.5], [-2.173, 6.288, 5.5], [-8.708, 2.515, 5.5], [-2.173, -1.258, 5.5], [-8.708, -5.031, 5.5], [-6.53, -1.258, 5.5], [-6.53, 6.288, 5.5], [-6.533, 1.257, 6.322], [-4.355, 5.03, 6.322], [-2.176, 8.804, 6.322], [-4.355, -2.516, 6.322], [-2.176, 1.257, 6.322], [-8.712, -2.516, 6.322], [-8.712, 5.03, 6.322], [-8.708, 0.0, 7.232], [-6.529, 3.774, 7.232], [-4.351, 7.547, 7.232], [-6.529, -3.773, 7.232], [-4.351, 0.0, 7.232], [-2.172, 3.774, 7.232], [-10.886, 3.774, 7.232], [-6.534, 1.259, 8.972], [-4.355, 5.032, 8.972], [-2.177, 8.805, 8.972], [-4.355, -2.514, 8.972], [-2.177, 1.259, 8.972], [-8.712, -2.514, 8.972], [-8.712, 5.032, 8.972], [-8.714, 0.0, 9.886], [-6.535, 3.773, 9.886], [-4.357, 7.546, 9.886], [-6.535, -3.773, 9.886], [-4.357, 0.0, 9.886], [-2.178, 3.773, 9.886], [0.0, 0.0, 9.886], [-4.357, 2.517, 10.792], [-2.176, 6.289, 10.791], [-8.713, 2.516, 10.808], [-2.176, -1.256, 10.8], [-8.714, -5.032, 10.79], [-6.537, -1.256, 10.8], [-6.535, 6.286, 10.8], [-8.711, 0.007, 12.531], [-6.542, 3.772, 12.531], [-4.354, 7.541, 12.532], [-6.54, -3.772, 12.531], [-4.354, 0.006, 12.531], [-2.179, 3.773, 12.527], [-10.886, 3.768, 12.531], [-4.358, 2.519, 13.429], [-2.174, 6.287, 13.428], [-8.713, 2.516, 13.45], [-2.167, -1.252, 13.43], [-8.716, -5.032, 13.426], [-6.545, -1.25, 13.431], [-6.537, 6.277, 13.432], [-6.524, 1.268, 14.25], [-4.368, 5.022, 14.25], [-2.174, 8.787, 14.247], [-4.356, -2.512, 14.17], [-2.165, 1.254, 14.25], [-8.715, -2.504, 14.251], [-8.728, 5.037, 14.248], [-6.548, 8.743, 17.23], [-10.573, 7.131, 17.225], [-7.168, 4.416, 17.18], [-14.648, 5.49, 17.22], [-11.202, 2.823, 17.185], [-9.983, 11.449, 17.182], [-11.851, -1.482, 17.22], [-9.05, 9.129, 18.897], [-13.084, 7.486, 18.872], [-9.644, 4.785, 18.882], [-8.427, 13.409, 18.881], [-13.68, 3.174, 18.897], [-10.282, 0.493, 18.882], [-5.627, 6.385, 18.896], [-7.481, 11.08, 21.541], [-11.526, 9.463, 21.541], [-8.103, 6.768, 21.541], [-4.68, 4.073, 21.541], [-12.149, 5.151, 21.541], [-8.726, 2.456, 21.541], [-12.771, 0.839, 21.541], [-6.547, 8.744, 23.154], [-10.593, 7.128, 23.154], [-7.17, 4.432, 23.154], [-14.638, 5.51, 23.154], [-11.215, 2.815, 23.154], [-9.97, 11.44, 23.154], [-11.838, -1.497, 23.154], [-9.037, 9.104, 25.552], [-13.082, 7.487, 25.552], [-9.659, 4.792, 25.552], [-8.414, 13.416, 25.552], [-13.705, 3.175, 25.552], [-10.282, 0.48, 25.552], [-5.614, 6.409, 25.552], [-7.481, 11.08, 27.165], [-11.526, 9.463, 27.165], [-8.103, 6.768, 27.165], [-4.68, 4.073, 27.165], [-12.149, 5.151, 27.165], [-8.726, 2.456, 27.165], [-12.771, 0.839, 27.165]]}, "notes_on_the_results": {"why_null": "Values of contact_angle_degrees that aren't known to be sound are left out."}, "run_times": ["search of a film's placings with PET-MAD (105 atoms): 53 s on 16 vCPUs (AMD EPYC).", "r²SCAN+rVV10 relaxation of a slab, 5 runs (42 to 105 atoms): 35 to 312 s each on 16 vCPUs (AMD EPYC, Intel Xeon).", "r²SCAN+rVV10 relaxation of a joined cell (105 atoms): 487 s on 16 vCPUs (AMD EPYC).", "r²SCAN+rVV10 relaxation of a bare slab, 2 runs (63 atoms): 54 to 85 s each on 16 vCPUs (AMD EPYC).", "r²SCAN+rVV10 relaxation of a bare film in the DFT code, 2 runs (42 atoms): 118 to 245 s each on 16 vCPUs (AMD EPYC, Intel Xeon).", "r²SCAN+rVV10 single point of a crystal (3 atoms): 3 s on 16 vCPUs (AMD EPYC).", "HSE06 single point of a crystal (3 atoms): 5 s on 16 vCPUs (AMD EPYC).", "r²SCAN+rVV10 single point of a joined cell (105 atoms): 103 s on 16 vCPUs (AMD EPYC)."]}